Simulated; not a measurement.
{"formula": "TiPd2Zn", "space_group": "I4/mmm", "property": "optical response and colour of a metal", "method": {"name": "r²SCAN", "program": "dft", "known_error": "In our tests on 21 metals, its reflectance near 633 nm missed the measured one by 4 percentage points in the median, but by 19 to 28 in copper, TiN and AuAl₂, and in an earlier test by 38 in VN."}, "notes": ["The spectrum is that of independent particles, without local fields or spin–orbit coupling. The free electrons' damping isn't calculated, but taken as 0.1 eV. The transitions between bands are smeared by 0.1 eV, and their lifetimes, which would smooth peaks and dips, are left out.", "A reflectance is a flat surface's at normal incidence, and the colour is that of its mirror reflection in daylight. They and ε are means over polarisations. The film is free-standing and has that mean ε, and the sunlight is AM1.5G. The sphere is far smaller than the wavelength, and a value for a range is a mean over photon energy. The dip is the lowest clear local minimum from 390 to 750 nm, and its place is only rough.", "The lowest plasmon is taken as the first energy at which ε₁ rises through zero with an ε₂ under 2, or under 5 if that zero is sharp. The strongest peak of energy loss can lie far higher. Over 8 eV ε₁ often grazes zero, so the plasmon can be many eV wide, and another zero could have counted. Its energy hasn't been tested against measurement."], "caution": "The crystal's structure or ground state is in some doubt; see the notes after the results.", "values": {"unscreened_plasma_energy_of_free_electrons_eV": 1.98, "polarisation_of_plasmon_and_onset": "none, as they are those of the mean ε", "lowest_plasmon_eV": 11.85, "interband_onset_eV": null, "reflectance_percent": {"450 nm": 46, "550 nm": 53, "633 nm": 54, "650 nm": 55}, "permittivity_at_633_nm": {"ε1": 4.0, "ε2": 25}, "dip_in_reflectance": {"wavelength_nm": 440, "reflectance_percent": 45}, "interband_ε2": {"0.5 eV": 56, "0.75 eV": 36, "1 eV": 30, "1.25 eV": 30, "1.5 eV": 29, "2 eV": 24, "3 eV": 17, "5 eV": 7.8}, "colour_CIELAB": {"L*": 78, "a*": -2, "b*": 6, "C*": 6}, "sunlight_absorbed_by_an_opaque_piece_percent": 45, "daylight_through_a_10_nm_film_percent": 20, "width_of_hyperbolic_range_eV": 0.0, "absorption_of_a_small_sphere_in_water_um2_per_um3": {"400 to 700 nm": 12, "700 to 1350 nm": 4.1}, "mean_interband_ε2_from_800_to_2500_nm": 34}, "structure": {"cell": {"a": 3.953, "c": 7.437}, "sites": [["Ti", "2a", 0, 0, 0], ["Pd", "4d", 0, 0.5, 0.25], ["Zn", "2b", 0, 0, 0.5]], "relaxed_in": "r²SCAN", "starting_structure": "a calculated one from the Alexandria database"}, "ground_state": {"method": "r²SCAN", "program": "dft", "energy_above_hull_meV_per_atom": 0, "magnetic_order": "none"}, "notes_on_the_results": {"notes": ["The mean ε₁ first rises through zero at 0.20 eV, but with an ε₂ of 144 that is too damped to count as a plasmon. The lowest zero that is sharp, or has little loss, is the plasmon at 11.85 eV.", "Up to 8 eV, the mean ε₂ of the transitions between bands has a local peak of 20 at 3.6 eV. It is already over 1 at 0.3 eV, the lowest energy that is looked at, so no onset is given. A clear window, in which it stays under 1 just above the plasmon, is looked for only where the plasmon lies under 5 eV.", "At 633 nm, by axis, ε is 2.1 + 29i across c and 7.9 + 17i along c. Depending on the polarisation, it reflects 58% across c and 46% along c, a contrast of 12 points.", "The absorption of a small sphere of it in water has no strong, clear peak between 0.5 and 5 eV, but rises to 71 μm² per μm³ by 5 eV. The sphere's plasmon needs ε₁ near −3.5 and a small ε₂.", "From 3.07 eV to 3.70 eV, ε₁ is negative for one polarisation and positive for another, and that is the widest of several such stretches. But to count as hyperbolic it has to be larger in size than ε₂ in both, and no such range is 0.05 eV wide. Within that stretch it comes nearest at 3.64 eV, where ε is −1.4 + 15i across c and 2.7 + 29i along c.", "The remaining notes are on the crystal's structure and ground state.", "Learned potentials relaxed some other structures of this formula and put them higher, and DFT didn't calculate them, so one may still be lower."]}, "run_times": {"this_property": ["r²SCAN single point with independent-particle optics (4 atoms, 1,024 k-points, 34 empty bands, k·p interpolation between the k-points): 5.9 min on 4 vCPUs (AMD EPYC)."]}}